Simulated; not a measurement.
{"formula": "Tb2CdGe2", "space_group": "P4/mbm", "property": "orbital make-up of the electronic states", "method": {"name": "r²SCAN, with Löwdin's projections of the states", "program": "our DFT code", "known_error": "In our tests on 61 crystals, our DFT code and VASP agreed within 0.05 eV on a centre and 1 point on a share nine times in ten, but another choice of orbitals often changes a share by 10 to 60% of itself, and typically moves a centre by 0.1 eV, or by 0.3 for an early metal's d and 0.7 for a metal's p."}, "notes": ["Our DFT code projects the states on free atoms' orbitals, made orthogonal by Löwdin's method, and our own script averages over energy, so counts and shares are approximate.", "A shell's centre is the mean energy of the middle 80% of its filled states, over all its element's atoms, and its marks are the means around their 10% and 90% points. Its count includes its share of the bonds, so a formally empty shell has one too.", "In our tests against measurement (in arXiv:1505.05245 and arXiv:2007.11150), r²SCAN put the d states of Zn and Cd 1.6 to 3.2 eV too high.", "Energies are from the Fermi level, and states are counted down to −17 eV. A shell may have gaps between its marks, so its centre is a mean and needn't be a level. Weight in a distant band can pull a mark far out, and the centre too.", "Densities of states are of both spins, and are converged to about 5%, except beside narrow peaks and in dips. Those at the Fermi level are averaged over about 0.1 eV, so beside a steep edge they take in its tail.", "The rest of the states lies in shells that aren't named, such as most elements' outer s, or in no orbital, as between the atoms. Most metals' empty p shells aren't projected on, so their neighbours' counts and shares take in part of that weight.", "The d shell of Tb is wide enough to take in part of the neighbours' states, so its weight in the filled states and at the Fermi level can be too high.", "The remaining notes are on the crystal's structure and ground state.", "Tb is calculated as trivalent, with its 4f electrons held in the core, so their moment and levels are left out. Its PAW file is pslibrary's, regenerated with an added f projector that was set by agreement with VASP."], "values": {"filled_shells": {"Tb 5d": {"electrons_per_atom": 2.3, "centre_eV": -2.33, "lower_mark_eV": -7.5, "upper_mark_eV": -0.5}, "Cd 4d": {"electrons_per_atom": 9.9, "centre_eV": -9.18, "lower_mark_eV": -9.4, "upper_mark_eV": -8.9}, "Ge 4s": {"electrons_per_atom": 1.4, "centre_eV": -8.9, "lower_mark_eV": -10.6, "upper_mark_eV": -5.2}, "Ge 4p": {"electrons_per_atom": 3.1, "centre_eV": -2.81, "lower_mark_eV": -6.1, "upper_mark_eV": -1.0}}, "states_at_the_fermi_level_per_eV_per_atom": 0.29, "mean_states_per_eV_per_atom_in_ranges_from_the_fermi_level": {"−1.5 to 0 eV": 0.47, "−0.3 to 0 eV": 0.27, "0 to 0.3 eV": 0.27, "0 to 1.5 eV": 0.39}, "shares_at_the_fermi_level_percent": {"Tb 5d": 70, "Ge 4p": 20, "Cd 4d": 1, "the rest": 9}, "states_at_the_fermi_level_per_eV_per_atom_of_its_element": {"Tb 5d": 0.51, "Cd 4d": 0.012, "Ge 4s": 0.003, "Ge 4p": 0.15}}, "structure": {"cell": {"a": 7.303, "c": 4.2}, "sites": [["Tb", "4g", 0.1788, 0.6788, 0], ["Cd", "2b", 0, 0, 0.5], ["Ge", "4h", 0.3791, 0.8791, 0.5]], "relaxed_in": "r²SCAN", "starting_structure": "a calculated one from the Open Quantum Materials Database"}, "ground_state": {"method": "r²SCAN", "program": "our DFT code", "energy_above_hull_meV_per_atom": 0, "magnetic_order_without_4f_moments": "none"}, "notes_on_the_results": {"notes": ["Within 1.5 eV of the Fermi level the density of states, per eV and atom and averaged over about 0.1 eV, is highest (0.82) at the upper end of that range. Within 1.5 eV of the Fermi level it is lowest (0.21) at +0.35 eV."]}, "run_times": {"this_property": ["Our DFT code, r²SCAN single point with density of states (10 atoms, 225 k-points, 1,296-point k-mesh for the density of states): 18 s on 16 vCPUs (AMD EPYC)."]}}